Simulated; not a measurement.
{"material": "amorphous SiO₂/largely crystalline HfO₂ with an oxide layer of Pa, at 3.6×10¹⁴ cations/cm²", "family": "thinner and thicker dipole layers between amorphous silica and largely crystalline hafnia", "design": {"dopant": "Pa", "codopant": null, "share": 50, "cations": 4}, "added_cations_1e14_per_cm2": {"Pa": 3.63}, "method": "Learned potentials made this structure. NEP89 quenched the two films, and PET-MAD relaxed them, and then, with every mass set to 25 u, melted the middle of the stack at 5000 K, held it at 3200 K for 4.5 ps, cooled it to 1400 K in 9 ps and then to 100 K, and relaxed it. r²SCAN at 500 eV (PAW, Γ point, dipole correction) then relaxed it for up to 12 steps, towards 0.12 eV/Å. Atoms tagged 0 stayed where the potentials put them, and those tagged 2 moved as one body. The undoped stacks' and crystalline oxides' values were calculated beforehand in the DFT code, with the same PAW files. A threshold shift is the vacuum step of a blank, which is the same stack with a layer of HfO₂, less this stack's. The blank's layer has as many cations as this one. What HSE06 adds to the blank is taken from a blank with eight. No cell was tested for whether bonds still join the silica to the hafnia.", "check_against_measurements": "At this dose the method failed its check. With La, Al and Y, mean shifts from the blank were 0.165 V off, where predicting no shift gives 0.166, though the three came out in the measured order. From the stack with no layer, which wasn't the check's zero, they were 0.05 V off. The measured values were interpolated or scaled from other doses, and the other elements and quantities are unchecked at this one. No measured shift was compared for Pa.", "limits": "There is no silicon channel, gate metal or fixed charge, and the layer was put at the interface by hand. The potentials have no explicit long-range electrostatics. PET-MAD's energies favour large dipoles more than r²SCAN's do, so it probably exaggerates differences between layers. The slab's free faces can set its gap. The melt's height is fixed by an assumed volume for each oxide, which the added thickness mostly repeats.", "note": "This is one small glass. Its step scatters from glass to glass by 0.6 to 1.2 V, depending on the layer, so only the mean of many is a prediction. A state's shares are as the DFT code divides it among the atoms, and another division would give other shares.", "zero_of_the_shifts": "The blank only adds HfO₂ to HfO₂, which should shift nothing, yet its vacuum step lies 0.21 ± 0.05 V from that of the stack with no layer, for an unknown cause. So the zero of these shifts is unsure by about that much, and those from the blank were mostly more negative than the measured ones.", "threshold_shift_of_all_cells_V": {"mean": -0.233, "standard_error": 0.067, "cells": 126, "mean_from_the_stack_with_no_layer": -0.027}, "r2SCAN": {"vacuum_step_hafnia_less_silica_eV": -1.414, "slab_gap_eV": 2.92, "highest_filled_state_shares": {"O": 0.95, "Si": 0.0, "Hf": 0.04, "Pa": 0.0}, "lowest_empty_state_shares": {"O": 0.11, "Si": 0.0, "Hf": 0.01, "Pa": 0.88}, "threshold_shift_V": 0.751, "largest_force_left_eV_per_angstrom": 2.064, "dopants": {"Pa": {"effective_coordination_number": 5.32, "oxygen_bond_angstrom": 2.172, "share_of_its_oxygens_on_Si": 0.19, "share_of_its_oxygens_on_Hf": 0.9}}, "Si_O_Si_bridges": 42, "oxygens_on_one_Si": 12, "O_O_bonds": 0}, "structure_from_the_learned_potentials": {"cell_angstrom": [10.5, 10.5, 28.0], "elements": "O O O O O O O O O Si O O Si Si O Si Si Si O O O O O O O Si O O O O O Si O O O O O O O O O O Si Si Si O Si O O O Si O O O Si Si O O Si Si Si O Si O Si Si O O Si O Si Si O Hf O O Hf Hf Hf O O Hf Hf O O O O Hf O O O O Hf Hf Hf Hf Hf O O O O Hf Hf O O O Hf O Hf O O O Hf Hf O O Hf O O Hf O Hf O O O Hf Hf O O O O O O Hf O O O O O O O O O O O Pa O Pa O Pa O O O O O Pa O O", "tags": "01101110110101000101001000100111001000011100110111111101000100000100111121112212122111121122111111222112222212221121222222121221111122122212111111111111111111", "positions_angstrom": [[2.528, 2.356, 7.765], [1.907, 7.499, 10.998], [9.446, 10.306, 10.766], [9.384, 2.866, 5.492], [2.342, 4.753, 13.875], [8.505, 3.769, 12.248], [0.073, 8.667, 12.493], [5.701, 1.542, 8.15], [4.055, 10.363, 14.318], [2.318, 8.396, 9.682], [9.777, 0.232, 5.762], [5.979, 1.747, 14.421], [1.121, 2.605, 8.539], [9.32, 9.647, 12.255], [4.651, 5.591, 5.222], [5.046, 5.304, 8.376], [5.757, 1.38, 6.537], [10.148, 9.378, 9.638], [10.267, 6.33, 7.578], [6.573, 9.639, 14.862], [6.161, 8.542, 7.88], [0.676, 4.146, 8.382], [1.634, 9.675, 14.313], [8.3, 8.687, 6.21], [2.06, 7.514, 8.363], [2.782, 2.344, 6.146], [5.963, 10.452, 12.468], [6.246, 7.569, 5.437], [6.214, 5.723, 7.345], [9.992, 7.805, 10.148], [1.264, 9.646, 9.59], [7.925, 4.117, 10.766], [2.756, 3.814, 5.458], [6.211, 10.37, 6.063], [7.131, 2.758, 10.197], [10.495, 1.789, 7.697], [9.468, 9.701, 8.216], [2.093, 6.323, 6.053], [4.251, 1.66, 5.924], [3.844, 8.934, 9.535], [1.65, 2.172, 10.063], [5.64, 7.833, 12.808], [6.706, 8.83, 6.383], [8.045, 3.649, 6.078], [5.642, 0.208, 14.047], [2.715, 0.584, 12.029], [3.29, 5.213, 6.041], [10.367, 6.073, 12.338], [10.207, 2.952, 14.034], [4.918, 6.642, 9.284], [3.569, 4.491, 12.882], [5.247, 3.997, 9.244], [4.431, 1.76, 10.332], [6.896, 5.348, 11.038], [1.117, 7.121, 7.092], [2.57, 0.312, 13.651], [1.428, 1.684, 5.497], [7.371, 4.934, 5.25], [9.78, 4.975, 8.344], [2.965, 1.907, 11.057], [6.162, 5.963, 5.739], [6.855, 2.518, 6.102], [9.676, 9.382, 6.646], [8.59, 4.231, 7.518], [10.389, 1.69, 6.066], [5.294, 8.219, 9.226], [3.717, 4.89, 7.571], [0.492, 8.458, 6.4], [6.427, 8.967, 11.984], [9.116, 4.793, 9.834], [5.65, 2.464, 9.499], [0.347, 7.386, 11.526], [3.545, 9.292, 22.778], [1.56, 3.363, 15.031], [10.468, 5.792, 19.098], [2.237, 8.031, 16.508], [1.796, 2.892, 22.348], [1.796, 8.141, 22.345], [10.216, 4.666, 17.348], [7.048, 6.851, 22.714], [3.454, 2.755, 18.824], [3.545, 5.477, 21.247], [5.296, 8.14, 22.346], [5.04, 4.397, 13.779], [3.609, 3.294, 15.798], [5.69, 7.818, 16.804], [4.983, 5.277, 16.929], [0.049, 0.227, 21.247], [8.797, 6.21, 17.01], [3.169, 3.177, 12.031], [0.044, 4.042, 22.771], [5.295, 9.607, 20.958], [1.905, 1.417, 18.521], [0.638, 9.342, 15.997], [5.275, 6.602, 18.45], [9.324, 4.978, 13.666], [5.958, 5.907, 12.635], [7.698, 3.696, 15.092], [0.047, 6.853, 22.714], [3.547, 1.602, 22.72], [1.796, 4.356, 20.956], [3.301, 4.253, 17.548], [5.21, 1.523, 18.661], [8.798, 9.611, 20.954], [1.798, 1.629, 20.766], [8.799, 6.882, 20.76], [8.796, 2.89, 22.34], [0.047, 9.294, 22.772], [5.67, 3.477, 15.605], [7.043, 4.04, 22.767], [5.293, 1.628, 20.76], [7.047, 1.601, 22.711], [8.922, 7.288, 18.683], [1.835, 7.103, 18.522], [5.296, 6.879, 20.762], [10.04, 0.538, 16.229], [5.294, 2.89, 22.341], [8.795, 4.359, 20.953], [8.802, 1.631, 20.758], [0.045, 5.476, 21.246], [1.798, 6.878, 20.762], [7.046, 0.224, 21.245], [7.581, 1.182, 16.411], [3.546, 4.043, 22.773], [1.361, 3.038, 17.175], [7.045, 5.476, 21.245], [3.546, 0.225, 21.251], [3.574, 5.591, 19.137], [5.117, 0.328, 17.02], [6.936, 0.519, 19.151], [9.553, 8.339, 15.207], [1.727, 5.523, 17.299], [1.799, 9.605, 20.954], [8.797, 8.143, 22.342], [0.239, 8.262, 18.131], [3.546, 6.851, 22.717], [0.046, 1.601, 22.717], [5.294, 4.357, 20.951], [3.531, 0.274, 19.117], [7.046, 9.292, 22.771], [7.104, 6.174, 19.098], [10.485, 4.889, 15.385], [7.987, 8.739, 12.354], [0.151, 0.54, 19.1], [5.845, 2.95, 17.513], [8.78, 0.913, 18.043], [9.226, 3.003, 17.786], [7.648, 7.9, 15.676], [7.667, 6.175, 14.027], [8.553, 1.798, 14.641], [6.262, 8.746, 10.401], [2.083, 1.687, 14.274], [9.205, 0.296, 13.356], [2.088, 0.121, 16.979], [3.708, 8.049, 18.603], [3.884, 9.318, 16.798], [8.147, 8.828, 17.617], [4.085, 5.684, 11.954]]}, "structure_after_r2SCAN": {"cell_angstrom": [10.5, 10.5, 28.0], "elements": "O O O O O O O O O Si O O Si Si O Si Si Si O O O O O O O Si O O O O O Si O O O O O O O O O O Si Si Si O Si O O O Si O O O Si Si O O Si Si Si O Si O Si Si O O Si O Si Si O Hf O O Hf Hf Hf O O Hf Hf O O O O Hf O O O O Hf Hf Hf Hf Hf O O O O Hf Hf O O O Hf O Hf O O O Hf Hf O O Hf O O Hf O Hf O O O Hf Hf O O O O O O Hf O O O O O O O O O O O Pa O Pa O Pa O O O O O Pa O O", "tags": "01101110110101000101001000100111001000011100110111111101000100000100111121112212122111121122111111222112222212221121222222121221111122122212111111111111111111", "positions_angstrom": [[2.528, 2.356, 7.765], [1.925, 7.662, 10.99], [9.65, 10.588, 10.665], [9.384, 2.866, 5.492], [2.28, 5.276, 13.518], [8.842, 3.612, 12.203], [0.136, 8.935, 12.48], [5.701, 1.542, 8.15], [4.04, 10.83, 14.27], [2.362, 8.463, 9.627], [9.777, 0.232, 5.762], [5.942, 2.151, 13.82], [1.121, 2.605, 8.539], [9.468, 10.014, 12.177], [4.651, 5.591, 5.222], [5.046, 5.304, 8.376], [5.757, 1.38, 6.537], [10.25, 9.543, 9.588], [10.267, 6.33, 7.578], [6.76, 10.403, 14.599], [6.161, 8.542, 7.88], [0.676, 4.146, 8.382], [1.408, 10.621, 14.338], [8.3, 8.687, 6.21], [2.06, 7.514, 8.363], [2.782, 2.344, 6.146], [5.747, 10.568, 12.202], [6.246, 7.569, 5.437], [6.214, 5.723, 7.345], [10.013, 8.023, 10.155], [1.365, 9.753, 9.456], [8.05, 4.063, 10.847], [2.756, 3.814, 5.458], [6.211, 10.37, 6.063], [7.173, 2.746, 10.269], [10.495, 1.789, 7.697], [9.468, 9.701, 8.216], [2.093, 6.323, 6.053], [4.251, 1.66, 5.924], [3.902, 8.958, 9.489], [1.624, 2.288, 10.059], [5.902, 8.119, 13.087], [6.706, 8.83, 6.383], [8.045, 3.649, 6.078], [5.58, 0.583, 13.72], [2.704, 1.071, 12.072], [3.29, 5.213, 6.041], [10.289, 6.316, 12.223], [10.178, 3.458, 14.33], [4.913, 6.63, 9.272], [3.578, 4.931, 12.648], [5.399, 4.044, 9.244], [4.434, 1.904, 10.312], [7.133, 5.296, 11.445], [1.117, 7.121, 7.092], [2.569, 0.993, 13.672], [1.428, 1.684, 5.497], [7.371, 4.934, 5.25], [9.78, 4.975, 8.344], [2.987, 2.251, 10.975], [6.162, 5.963, 5.739], [6.855, 2.518, 6.102], [9.676, 9.382, 6.646], [8.59, 4.231, 7.518], [10.389, 1.69, 6.066], [5.32, 8.189, 9.233], [3.717, 4.89, 7.571], [0.492, 8.458, 6.4], [6.471, 9.132, 11.966], [9.089, 4.831, 9.821], [5.709, 2.489, 9.494], [0.366, 7.631, 11.516], [3.407, 10.63, 22.61], [1.608, 4.113, 14.95], [10.4, 6.942, 18.911], [2.097, 9.194, 16.5], [1.658, 4.229, 22.179], [1.659, 9.478, 22.177], [10.279, 5.744, 17.133], [6.91, 8.189, 22.546], [3.32, 4.114, 18.675], [3.408, 6.814, 21.079], [5.159, 9.477, 22.178], [4.926, 4.63, 13.677], [3.545, 4.38, 15.742], [5.352, 9.589, 16.93], [4.88, 7.019, 16.832], [-0.088, 1.564, 21.078], [8.721, 7.112, 16.84], [3.209, 3.693, 11.673], [-0.094, 5.379, 22.603], [5.157, 10.944, 20.79], [1.747, 2.732, 18.412], [0.365, 10.263, 15.998], [5.112, 8.156, 18.395], [9.256, 5.364, 13.592], [6.081, 6.105, 12.832], [7.422, 4.279, 14.34], [-0.091, 8.19, 22.546], [3.41, 2.939, 22.552], [1.659, 5.693, 20.788], [3.559, 5.615, 17.296], [5.054, 2.976, 18.481], [8.661, 10.948, 20.786], [1.661, 2.967, 20.598], [8.662, 8.219, 20.592], [8.658, 4.227, 22.172], [-0.091, 10.631, 22.603], [5.564, 3.534, 15.404], [6.906, 5.378, 22.599], [5.155, 2.965, 20.592], [6.91, 2.938, 22.543], [8.776, 8.288, 18.489], [1.729, 8.234, 18.355], [5.158, 8.216, 20.594], [9.572, 1.403, 16.078], [5.157, 4.228, 22.173], [8.658, 5.696, 20.784], [8.664, 2.968, 20.59], [-0.092, 6.813, 21.077], [1.661, 8.215, 20.594], [6.909, 1.562, 21.077], [7.292, 2.596, 16.184], [3.409, 5.38, 22.605], [1.165, 4.057, 17.022], [6.908, 6.813, 21.077], [3.409, 1.562, 21.083], [3.457, 6.953, 18.997], [4.725, 2.124, 16.561], [6.757, 1.831, 18.918], [9.445, 9.154, 15.099], [1.736, 6.598, 17.11], [1.661, 10.942, 20.786], [8.66, 9.48, 22.174], [0.033, 9.391, 17.987], [3.408, 8.188, 22.549], [-0.091, 2.938, 22.549], [5.156, 5.694, 20.783], [3.48, 1.609, 18.871], [6.909, 10.629, 22.603], [6.931, 7.437, 18.958], [10.466, 5.726, 15.143], [8.051, 9.238, 12.268], [-0.05, 1.871, 18.933], [5.614, 4.472, 17.347], [8.588, 2.277, 17.839], [9.085, 4.248, 17.722], [7.564, 8.542, 15.457], [7.855, 6.799, 14.063], [8.432, 2.293, 14.193], [6.266, 8.563, 10.493], [2.462, 2.496, 14.249], [9.413, 0.784, 13.157], [1.766, 1.275, 16.943], [3.41, 9.45, 18.644], [3.64, 10.7, 16.874], [7.908, 9.583, 17.271], [4.315, 6.162, 11.919]]}, "run_times": ["melt and quench of 2 cells with the learned potential PET-MAD, 64 runs (158 atoms): 2,570 to 5,644 s each on 4 vCPUs (AMD EPYC, Intel Xeon).", "r²SCAN relaxation, 128 runs (158 atoms): 248 to 4,506 s each on 16 vCPUs (AMD EPYC, Intel Xeon).", "HSE06 single point, 4 runs (158 atoms): 393 to 903 s each on 16 vCPUs (AMD EPYC, Intel Xeon)."]}